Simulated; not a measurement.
{"formula": "La2Ir4ZnSb3", "space_group": "P-4m2", "property": "orbital make-up of the electronic states", "method": {"name": "r²SCAN, with Löwdin's projections of the states", "program": "our DFT code", "known_error": "In our tests on 61 crystals, our DFT code and VASP agreed within 0.05 eV on a centre and 1 point on a share nine times in ten, but another choice of orbitals often changes a share by 10 to 60% of itself, and typically moves a centre by 0.1 eV, or by 0.3 for an early metal's d and 0.7 for a metal's p."}, "notes": ["Our DFT code projects the states on free atoms' orbitals, made orthogonal by Löwdin's method, and our own script averages over energy, so counts and shares are approximate.", "A shell's centre is the mean energy of the middle 80% of its filled states, over all its element's atoms, and its marks are the means around their 10% and 90% points. Its count includes its share of the bonds, so a formally empty shell has one too.", "In our tests against measurement (in arXiv:1505.05245 and arXiv:2007.11150), r²SCAN put the d states of Zn and Cd 1.6 to 3.2 eV too high.", "Energies are from the Fermi level, and states are counted down to −12 eV, or −17 for La 5d, Zn 3d, Sb 5s and Sb 5p. A shell may have gaps between its marks, so its centre is a mean and needn't be a level. Weight in a distant band can pull a mark far out, and the centre too.", "Densities of states are of both spins, and are converged to about 5%, except beside narrow peaks and in dips. Those at the Fermi level are averaged over about 0.1 eV, so beside a steep edge they take in its tail.", "The rest of the states lies in shells that aren't named, such as most elements' outer s, or in no orbital, as between the atoms. Most metals' empty p shells aren't projected on, so their neighbours' counts and shares take in part of that weight.", "The d shell of La is wide enough to take in part of the neighbours' states, so its weight in the filled states and at the Fermi level can be too high.", "The f shell of La is empty in the free atom, so its count is mixed in from other states, and its weight in the filled states and at the Fermi level depends much on the projection.", "These states are calculated without spin–orbit coupling, which would split Ir 5d and Sb 5p."], "values": {"filled_shells": {"La 5d": {"electrons_per_atom": 2.2, "centre_eV": -2.82, "lower_mark_eV": -7.8, "upper_mark_eV": -0.5}, "La 4f": {"electrons_per_atom": 0.2, "centre_eV": -1.95, "lower_mark_eV": -5.1, "upper_mark_eV": -0.3}, "Ir 5d": {"electrons_per_atom": 8.2, "centre_eV": -2.95, "lower_mark_eV": -5.3, "upper_mark_eV": -1.4}, "Zn 3d": {"electrons_per_atom": 10.0, "centre_eV": -7.36, "lower_mark_eV": -7.5, "upper_mark_eV": -6.9}, "Sb 5s": {"electrons_per_atom": 1.5, "centre_eV": -10.71, "lower_mark_eV": -11.5, "upper_mark_eV": -5.8}, "Sb 5p": {"electrons_per_atom": 3.3, "centre_eV": -4.47, "lower_mark_eV": -6.5, "upper_mark_eV": -1.1}}, "states_at_the_fermi_level_per_eV_per_atom": 0.42, "mean_states_per_eV_per_atom_in_ranges_from_the_fermi_level": {"−1.5 to 0 eV": 0.49, "−0.3 to 0 eV": 0.35, "0 to 0.3 eV": 0.59, "0 to 1.5 eV": 0.49}, "shares_at_the_fermi_level_percent": {"Ir 5d": 36, "La 5d": 28, "Sb 5p": 15, "La 4f": 4, "Sb 5s": 1, "the rest": 16}, "states_at_the_fermi_level_per_eV_per_atom_of_its_element": {"La 5d": 0.58, "La 4f": 0.083, "Ir 5d": 0.37, "Zn 3d": 0.012, "Sb 5s": 0.019, "Sb 5p": 0.21}}, "structure": {"cell": {"a": 4.379, "c": 10.915}, "sites": [["La", "2g", 0, 0.5, 0.2599], ["Ir", "1a", 0, 0, 0], ["Ir", "1b", 0.5, 0.5, 0], ["Ir", "2g", 0, 0.5, 0.6293], ["Zn", "1c", 0.5, 0.5, 0.5], ["Sb", "1d", 0, 0, 0.5], ["Sb", "2g", 0, 0.5, 0.8639]], "relaxed_in": "r²SCAN", "starting_structure": "a calculated one from the Alexandria database"}, "ground_state": {"method": "r²SCAN", "program": "our DFT code", "energy_above_hull_meV_per_atom": 13, "magnetic_order": "none"}, "notes_on_the_results": {"notes": ["Within 1.5 eV of the Fermi level the density of states, per eV and atom and averaged over about 0.1 eV, is highest (0.93) at +0.35 eV. It stays above half of that from +0.03 to +0.62 eV. Within 1.5 eV of the Fermi level it is lowest (0.31) at +1.30 eV."]}, "run_times": {"this_property": ["Our DFT code, r²SCAN single point with density of states (10 atoms, 256 k-points, 1,350-point k-mesh for the density of states): 33 s on 16 vCPUs (AMD EPYC)."]}}